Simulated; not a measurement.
{"formula": "C8H6Br2O2", "space_group": "P2_1/c", "property": "spin–orbit splittings at the band edges", "method": {"name": "r²SCAN with spin–orbit coupling", "program": "dft", "known_error": "In our tests on 11 semiconductors with no atom heavier than tellurium, r²SCAN's split-off energies were typically 5% under the measured ones (in Carrier and Wei, arXiv:cond-mat/0403409), while its gaps are usually too narrow, and its spin splittings have had only one test against measurement (Sakano et al., arXiv:1205.3005)."}, "notes": ["The bands, and so the gap, were made self-consistent with spin–orbit coupling, with no atom moved.", "The crystal has an inversion, which with time reversal keeps every level twofold, so no band's spins are split.", "Coordinates of k are in the reciprocal axes of the conventional cell.", "The remaining notes are on the crystal's structure and ground state.", "In a crystal of molecules, the gap in r²SCAN+rVV10 was typically 35 to 45% narrower than by G₀W₀ in our tests."], "values": {"r²SCAN_gap_without_the_coupling_eV": 3.24, "r²SCAN_gap_with_the_coupling_eV": 3.21, "valence_top_at": "near k = (0.42, 0, −0.25)", "conduction_bottom_at": "Γ", "valence_spin_splitting_meV": 0, "valence_spin_splitting_coefficient_α_eV_Å": 0, "conduction_spin_splitting_meV": 0, "conduction_spin_splitting_coefficient_α_eV_Å": 0}, "structure": {"cell": {"a": 4.836, "b": 25.358, "c": 8.155, "beta": 121.15}, "sites": [["C", "4e", 0.0233, 0.0799, 0.4422], ["C", "4e", 0.0447, 0.6553, 0.2538], ["C", "4e", 0.0759, 0.6318, 0.1108], ["C", "4e", 0.0811, 0.1281, 0.151], ["C", "4e", 0.0987, 0.1555, 0.9945], ["C", "4e", 0.1475, 0.052, 0.3486], ["C", "4e", 0.1761, 0.075, 0.2018], ["C", "4e", 0.309, 0.0422, 0.1083], ["H", "4e", 0.006, 0.0618, 0.5569], ["H", "4e", 0.1183, 0.6959, 0.2923], ["H", "4e", 0.1751, 0.6542, 0.0399], ["H", "4e", 0.2261, 0.0117, 0.3886], ["H", "4e", 0.2688, 0.1386, 0.9613], ["H", "4e", 0.4968, 0.5249, 0.6164], ["O", "4e", 0.3324, 0.0573, 0.9721], ["O", "4e", 0.3999, 0.5052, 0.6828], ["Br", "4e", 0.2159, 0.2298, 0.0487], ["Br", "4e", 0.3254, 0.6473, 0.744]], "relaxed_in": "r²SCAN+rVV10", "starting_structure": "a measured one from the Crystallography Open Database"}, "ground_state": {"method": "r²SCAN+rVV10", "program": "dft", "energy_above_hull_meV_per_atom": 226, "magnetic_order": "none"}, "notes_on_the_results": {"notes": ["Without the coupling, neither edge is a threefold level that lies clear of the other bands, so no split-off energy is given.", "The remaining notes are on the crystal's structure and ground state.", "Its volume ends 6% smaller than in the measured structure from which it began. The calculation leaves out thermal and zero-point expansion."]}, "run_times": {"this_property": ["r²SCAN single point, 2 runs (72 atoms): 15 s (48 k-points) and 17 s (15 k-points) on 16 vCPUs.", "r²SCAN single point with band energies, 2 runs (72 atoms, 15 k-points): 19 s (bands at 73 k-points) and 25 s (bands at 22 k-points) on 16 vCPUs.", "r²SCAN+SOC single point with band energies (72 atoms, 15 k-points, with a search for the band edges over many further k-points): 26 s on 16 vCPUs (AMD EPYC).", "Together these used 27 vCPU-minutes."]}}